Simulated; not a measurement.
{"formula": "Ba2Ag5Al5", "space_group": "Amm2", "property": "electric field gradients and quadrupole couplings", "method": {"name": "r²SCAN", "program": "dft", "known_error": "In our tests on 74 crystals, 83 quadrupole couplings of various elements lay typically 10% from the measured ones, and within 25% four times in five, though small ones can be far off."}, "notes": ["The gradients are for atoms at rest. Vzz is the tensor's principal value of largest size. A coupling is the size of eQVzz/h, for the isotope's tabulated quadrupole moment Q (Stone, IAEA, INDC(NDS)-0833, 2021). A site's number counts its element's sites in the structure's order."], "caution": "Some of these results are doubtful; see the notes after them.", "values": {"sites": {"Ba1": {"Vzz_1e21_V_per_m2": 7.31, "asymmetry": 0.75, "isotope": "137Ba", "quadrupole_coupling_size_MHz": 41.7, "highest_NQR_line_MHz": 22.7}, "Ba2": {"Vzz_1e21_V_per_m2": -7.78, "asymmetry": 0.27, "isotope": "137Ba", "quadrupole_coupling_size_MHz": 44.4, "highest_NQR_line_MHz": 22.5}, "Ag1": {"Vzz_1e21_V_per_m2": 6.82, "asymmetry": 0.39}, "Ag2": {"Vzz_1e21_V_per_m2": 10.4, "asymmetry": 0.41}, "Ag3": {"Vzz_1e21_V_per_m2": 6.47, "asymmetry": 0.67}, "Al1": {"Vzz_1e21_V_per_m2": 1.21, "asymmetry": 0.27, "Vzz_axis": "along a", "isotope": "27Al", "quadrupole_coupling_size_MHz": 4.29, "highest_NQR_line_MHz": 1.27}, "Al2": {"Vzz_1e21_V_per_m2": -0.91, "asymmetry": 0.45, "Vzz_axis": "at 23° to its shortest bond (to Ag)", "isotope": "27Al", "quadrupole_coupling_size_MHz": 3.23, "highest_NQR_line_MHz": 0.933}}}, "structure": {"cell": {"a": 5.503, "b": 11.073, "c": 8.714}, "sites": [["Ba", "2a", 0, 0, 0], ["Ba", "2b", 0.5, 0, 0.3419], ["Ag", "2a", 0, 0, 0.6041], ["Ag", "4d", 0, 0.2, 0.3848], ["Ag", "4e", 0.5, 0.1917, 0.9337], ["Al", "2b", 0.5, 0, 0.7456], ["Al", "8f", 0.2502, 0.2045, 0.6573]], "relaxed_in": "r²SCAN", "starting_structure": "a calculated one from the Materials Project"}, "ground_state": {"method": "r²SCAN", "program": "dft", "energy_above_hull_meV_per_atom": 0, "magnetic_order": "none"}, "notes_on_the_results": {"notes": ["By Löwdin's projections, Al1's p orbital along the axis of Vzz holds 0.79 electrons, and the two across it 0.84 each on average; Al2's p orbital along the axis of Vzz holds 0.94 electrons, and the two across it 0.82 each on average. These counts move charge from anions to cations, so they compare only between sites with like neighbours, and to about 0.03 electron. In our tests an imbalance of under 0.2 electron followed the gradient poorly.", "At Ba1, Ba2, Ag1, Ag2 and Ag3, a coarser mesh of k-points may change the gradient by up to a quarter, or by 0.04 × 10²¹ V/m² where it is small."]}, "run_times": {"this_property": ["r²SCAN single point with electric field gradients, 2 runs (12 atoms): 12 s (336 k-points) and 29 s (720 k-points) on 16 vCPUs (AMD EPYC).", "r²SCAN single point (12 atoms, 336 k-points): 18 s on 16 vCPUs (AMD EPYC).", "Together these used 16 vCPU-minutes."]}}